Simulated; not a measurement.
{"formula": "ScZr6Fe2", "space_group": "C2/m", "property": "electric field gradients and quadrupole couplings", "method": {"name": "r²SCAN", "program": "dft", "known_error": "In our tests on 74 crystals, none a known magnet or with a U, 83 quadrupole couplings lay typically 10% from the measured ones, but small ones can be far off, and in four salts with nearly degenerate d orbitals Fe's Mössbauer splittings were mostly 1.6 to 3 times too large."}, "notes": ["The gradients are for atoms at rest. Vzz is the tensor's principal value of largest size. A coupling is the size of eQVzz/h, for the isotope's tabulated quadrupole moment Q (Stone, IAEA, INDC(NDS)-0833, 2021). A site's number counts its element's sites in the structure's order.", "The gradients are those of the magnetic state, whose order, uneven filling of the orbitals or slight distortion can give a site a gradient or an asymmetry that the structure's symmetry forbids. Where it makes a site's atoms differ, the largest is given. An NQR line leaves out the hyperfine field of that order, which would split it.", "The remaining notes are on the crystal's structure and ground state.", "r²SCAN puts the magnetic metals Cr, Fe and Co too low in energy beside many of their compounds, so one that has been made can seem unstable, most of all where that element is among its competing phases.", "r²SCAN can give a metal moments that are too large, or that the real one lacks, and can choose the wrong order."], "caution": "Some of these results are doubtful; see the notes after them.", "values": {"sites": {"Sc": {"Vzz_1e21_V_per_m2": 2.15, "asymmetry": 0.37, "Vzz_axis": "along b (towards a neighbouring Sc)", "isotope": "45Sc", "quadrupole_coupling_size_MHz": 11.4, "highest_NQR_line_MHz": 2.42}, "Zr1": {"Vzz_1e21_V_per_m2": 6.1, "asymmetry": 0.2, "isotope": "91Zr", "quadrupole_coupling_size_MHz": 25.9, "highest_NQR_line_MHz": 7.72}, "Zr2": {"Vzz_1e21_V_per_m2": 8.33, "asymmetry": 0.43, "isotope": "91Zr", "quadrupole_coupling_size_MHz": 35.5, "highest_NQR_line_MHz": 10.3}, "Zr3": {"Vzz_1e21_V_per_m2": 1.01, "asymmetry": 0.3, "isotope": "91Zr", "quadrupole_coupling_size_MHz": 4.31, "highest_NQR_line_MHz": 1.27}, "Fe": {"Vzz_1e21_V_per_m2": 1.2, "asymmetry": 0.87}}}, "structure": {"cell": {"a": 11.005, "b": 3.326, "c": 10.608, "beta": 109.08}, "sites": [["Sc", "2a", 0, 0, 0], ["Zr", "4i", 0.0286, 0, 0.3134], ["Zr", "4i", 0.3037, 0, 0.1265], ["Zr", "4i", 0.3302, 0, 0.4268], ["Fe", "4i", 0.3272, 0, 0.7738]], "relaxed_in": "r²SCAN", "starting_structure": "a calculated one from the Alexandria database"}, "ground_state": {"method": "r²SCAN", "program": "dft", "energy_above_hull_meV_per_atom": 101, "magnetic_order": "antiferromagnetic"}, "notes_on_the_results": {"notes": ["At Zr1, Zr2, Zr3 and Fe, a coarser mesh of k-points may change the gradient by up to a quarter, or by 0.04 × 10²¹ V/m² where it is small.", "Where the asymmetry is near 1, Vzz's sign and axis say little."]}, "run_times": {"this_property": ["r²SCAN single point with electric field gradients, 2 runs (18 atoms, spin-polarised): 2.6 min (300 k-points) and 3.1 min (576 k-points) on 16 vCPUs (AMD EPYC)."]}}